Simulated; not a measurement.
{"formula": "BaCoF4", "space_group": "Cmc2_1", "property": "relaxed structure and ground state", "method": {"name": "revPBE+D3", "program": "dft", "in_general": "The crystal is relaxed with density functional theory in a plane-wave PAW code, using revPBE+D3, with spin. That is revPBE, a GGA functional, with the D3(BJ) correction for dispersion forces. DFT starts from a learned potential's guess (PET-MAD or PET-OMat) where that lies near the starting structure, and from the starting structure too where the guess goes far. A few collinear magnetic orders are tried wherever a moment survives, and the relaxation keeps the starting symmetry unless such an order lowers it. All this is at 0 K, for perfectly ordered crystals, without zero-point energy, spin–orbit coupling or a Hubbard U."}, "structure": {"cell": {"a": 4.243, "b": 14.86, "c": 5.924}, "sites": [["Ba", "4a", 0, 0.1472, 0], ["Co", "4a", 0, 0.4128, 0.044], ["F", "4a", 0, 0.0789, 0.554], ["F", "4a", 0, 0.2997, 0.2394], ["F", "4a", 0, 0.3364, 0.7644], ["F", "4a", 0, 0.4707, 0.366]], "relaxed_in": "revPBE+D3", "starting_structure": "a measured one from the Crystallography Open Database", "before_relaxation": {"space_group": "Cmc2_1", "cell": {"a": 4.217, "b": 14.657, "c": 5.866}, "sites": [["Ba", "4a", 0, 0.1476, 0], ["Co", "4a", 0, 0.4129, 0.0395], ["F", "4a", 0, 0.0796, 0.5461], ["F", "4a", 0, 0.3004, 0.2392], ["F", "4a", 0, 0.3332, 0.7642], ["F", "4a", 0, 0.4716, 0.3604]]}}, "values": {"volume_Å3_per_atom": 15.56, "density_g_per_cm3": 4.84, "formation_energy_eV_per_atom": -2.758, "band_gap_eV": 0.87, "least_direct_gap_eV": 0.87, "magnetic_order": "antiferromagnetic", "net_spin_moment_μB_per_formula_unit": 0.0, "largest_atomic_spin_moment_μB": 2.51}, "measured": ["Measured at an unlisted temperature: a = 4.217 Å, b = 14.657 Å and c = 5.866 Å (Kim et al., Journal of the American Chemical Society, 2010; COD 4103704). The relaxed volume is 3.0% larger. In the measured cell, the relaxed fractional coordinates put every atom within 0.05 Å of its measured place."], "notes_on_the_results": {"notes": ["Relaxed BaCoF₄: space group Cmc2_1, 12 atoms in the primitive cell, 15.56 Å³ per atom, 4.84 g/cm³", "Neighbours: Ba has 11 F at 2.65 to 3.43 Å [2 more F at 4.01 Å]. Co has 6 F at 2.01 to 2.13 Å [CoF₆ octahedron, angles 80 to 97°]. F1 has 2 Co at 2.13 Å (173° apart) and 3 Ba (1 at 2.83, 1 at 3.38 and 1 at 3.43 Å). F2 has 1 Co at 2.04 Å and 3 Ba (1 at 2.67 and 2 at 2.74 Å). F3 has 1 Co at 2.01 Å and 3 Ba (2 at 2.65 and 1 at 3.14 Å). F4 has 2 Co at 2.03 and 2.09 Å (146° apart) and 2 Ba at 2.86 Å. The shortest Ba–Co distance is 3.55 Å and Co–Co 3.94 Å.", "Formation energy: −2.758 eV per atom, from bcc Ba (space group Im-3m), ferromagnetic hcp Co (space group P6_3/mmc) and F₂ molecules.", "Magnetism: antiferromagnetic, with no net moment. Spins are opposed in all of the Co–Co pairs at 3.94 Å and in all at 4.24 Å. The spins form alternating (112) layers, 2.4 Å apart. The pairs that F bridges at over 140° are Co–F–Co at 3.94 Å (146°) and 4.24 Å (173°), all opposed. The moments within atomic spheres, whose radii are about 0.4 of each atom's shortest bond and so grow with it, are Co ±2.51, F2 ±0.04, F3 ±0.05 μB.", "This is the lowest state found from nine collinear starts. On the structure relaxed from parallel spins, rougher runs with fewer k-points give the states these energies in meV per Co, by the share of Co–Co pairs that are opposed: this order (all at 3.95 Å, all at 4.23 Å and half at 6.06 Å), −37; half at 3.95 Å, all at 4.23 Å and half at 6.06 Å, −33; none at 3.95 Å, all at 4.23 Å and half at 6.06 Å, −28; all at 3.95 Å, none at 4.23 Å and none at 6.06 Å, −10.9; parallel, 0. With each relaxed and with the full k-points, this state lies 51 meV per Co below parallel spins. The list leaves out further states, from −10.9 up.", "This order strains the crystal by up to 0.3% and shifts atoms by up to 0.02 Å, which is averaged out in the structure above.", "Band gap (revPBE+D3): 0.87 eV, direct. That is in the zone of the magnetic cell, which is twice as large as the crystal's primitive cell and folds its bands."]}, "run_times": {"this_calculation": ["revPBE+D3 single point, 14 runs: from 10 s (12 atoms, 72 k-points, light settings) to 33 s (12 atoms, 288 k-points, spin-polarised) on 4 vCPUs, summing to 5.1 min.", "revPBE+D3 single point, 2 runs (24 atoms, spin-polarised): 20 s (50 k-points, light settings) and 25 s (120 k-points) on 16 vCPUs (AMD EPYC).", "revPBE+D3 relaxation, 2 runs (spin-polarised): 16 s (12 atoms, 135 k-points, 6 steps) and 38 s (24 atoms, 48 k-points, 8 steps) on 16 vCPUs.", "revPBE+D3 single point with band energies, 2 runs (24 atoms, 120 k-points, spin-polarised): 33 s (bands at 21 k-points) and 3.0 min (bands at 114 k-points) on 16 vCPUs (AMD EPYC).", "s-dftd3, D3 dispersion energies at several volumes (12 atoms): 1 s on 4 vCPUs (AMD EPYC).", "Together these used 1.7 vCPU-hours."]}}